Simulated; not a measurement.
{"formula": "CsErNb6Br18", "space_group": "P-31c", "property": "refractive index and optical absorption", "method": {"name": "r²SCAN+rVV10 by independent particles, moved to HSE06's gap, without excitons, local fields, phonons or spin–orbit coupling", "program": "our DFT code", "known_error": "We have no test with 4f electrons held in the core, and in our tests on 54 other crystals with direct gaps over 1.2 eV, it missed the refractive index measured below the gap by 3% on average."}, "notes": ["The 4f electrons of Er are held in the core, so every transition from or to them is missing, and the real crystal can absorb light below these onsets.", "The onsets share the error of HSE06's gap. We have no test on such crystals, and in our tests on other compounds of early transition metals HSE06 was usually wider than the measured gap, mostly an edge of absorption, by 0.4 to 1.0 eV.", "The remaining notes are on the crystal's structure and ground state.", "Er is calculated as trivalent, with its 4f electrons held in the core, so their moment and levels are left out. Its PAW file is pslibrary's, regenerated with an added f projector that was set by agreement with VASP."], "caution": "The crystal's structure or ground state is in some doubt; see the notes after the results.", "values": {"refractive_index_at_long_wavelengths": 2.63, "electronic_permittivity": 6.89, "refractive_index_at_589_nm": 2.23, "refractive_index_at_589_nm_by_polarisation": {"across c": 2.22, "along c": 2.25}, "birefringence_at_long_wavelengths": 0.057, "birefringence_at_589_nm": 0.023, "abbe_number": null, "onset_of_direct_absorption_at_1_per_μm_eV": 1.37, "onset_above_band_gap_eV": 0.0, "onset_of_direct_absorption_at_10_per_μm_eV": 1.41, "direct_absorption_at_589_nm_per_μm": 0, "efficiency_of_an_ideal_solar_cell_0.5_μm_thick_by_direct_absorption_percent": 24.8}, "structure": {"cell": {"a": 9.685, "c": 18.114}, "sites": [["Cs", "2c", "1/3", "2/3", 0.25], ["Er", "2d", "2/3", "1/3", 0.25], ["Nb", "12i", 0.0376, 0.1907, 0.566], ["Br", "12i", 0.0446, 0.2348, 0.338], ["Br", "12i", 0.0821, 0.4513, 0.6619], ["Br", "12i", 0.1447, 0.4236, 0.0009]], "relaxed_in": "r²SCAN+rVV10", "starting_structure": "a calculated one from the Materials Project"}, "ground_state": {"method": "r²SCAN+rVV10", "program": "our DFT code", "energy_above_hull_meV_per_atom": 0, "magnetic_order_without_4f_moments": "none"}, "notes_on_the_results": {"notes": ["Every transition is moved up by 0.31 eV, which makes the least direct gap 1.37 eV, as in HSE06. That is also its band gap.", "The transition across r²SCAN+rVV10's least direct gap, at Γ, is weak: its Kane energy 2|p|²/m is 0.57 eV, as a mean over polarisations (0.00 across c and 1.7 along c). That is summed over the 2 transitions within about 0.03 eV of the lowest. The first transition at that point whose mean Kane energy is 1 eV or more lies 1.75 eV higher. But absorption is strong just above that gap, so the transition across the least direct gap doesn't describe the edge.", "The polarisations' onsets lie close together: their spread, from where one reaches 1 per μm to where all do, is 0.04 eV.", "Up to 8 eV, the mean ε₂, smoothed by 0.1 eV, has 5 peaks, of which the lowest in energy and the most prominent are 7.3 at 1.6 eV, 6.8 at 3.1 eV, 13 at 4.6 eV and 5.5 at 5.3 eV.", "The mean index rises by 0.9911 from 656 to 486 nm, for an Abbe number of 1.2, which doesn't count, since the crystal absorbs at or near those wavelengths.", "Sunlight (AM1.5G) offers 34.2 mA/cm² above the band gap of 1.37 eV, of which a film 500 nm thick on a mirror, with no reflection at its front, absorbs 25.4. With only the radiative loss of a perfect absorber with that gap, a film's efficiency would be 24.8%.", "The remaining notes are on the crystal's structure and ground state.", "At its size, the gap in r²SCAN+rVV10 is typically 20 to 40% too narrow, by our tests, and can be under half the real one."]}, "run_times": {"this_property": ["Our DFT code, HSE06 single point with band energies (52 atoms, 4 k-points, bands at 2 k-points): 4.0 min on 32 vCPUs (AMD EPYC).", "Our DFT code, r²SCAN+rVV10 single point with independent-particle optics (52 atoms, 18 k-points, 553 bands, k·p interpolation between the k-points): 2.2 min on 16 vCPUs (AMD EPYC).", "Our DFT code, r²SCAN+rVV10 single point with independent-particle optics (52 atoms, 18 k-points, 1 k-point for the optics, 149 empty bands): 1.9 min on 16 vCPUs (AMD EPYC).", "Together these used 3.2 vCPU-hours."]}}